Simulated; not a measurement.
{"formula": "LaPdAgAu", "space_group": "R3m", "property": "plasma frequency and Fermi velocity", "method": {"name": "r²SCAN", "program": "The DFT code and BoltzTraP2 26.3.1", "known_error": "In our tests on 28 metals, its plasma frequencies missed the measured ones by 13% in the median and were mostly too high, most of all in the magnets Fe and FeSn, at 1.7 and 2.6 times the measured."}, "notes": ["BoltzTraP2 interpolated the bands from 627 irreducible k-points. The sums over the Fermi surface are at 300 K, without spin–orbit coupling. The plasma frequency is Drude's, unscreened. All electrons are taken to have one mean free path λ, which isn't calculated. Correlations that make electrons heavier are left out."], "values": {"plasma_frequency_eV": 4.18, "rms_fermi_velocity_1e5_m_per_s": 6.36, "resistivity_times_mean_free_path_1e-16_ohm_m2": 18.6, "lowest_plasma_frequency_eV": 2.9, "highest_plasma_frequency_eV": 4.69, "resistivity_times_mean_free_path_along_best_axis_1e-16_ohm_m2": 15.2, "resistivity_times_mean_free_path_along_worst_axis_1e-16_ohm_m2": 33.9}, "structure": {"cell": {"a": 4.651, "c": 14.287}, "sites": [["La", "3a", 0, 0, 0], ["Pd", "3a", 0, 0, 0.2126], ["Ag", "3a", 0, 0, 0.5114], ["Au", "3a", 0, 0, 0.7819]], "relaxed_in": "r²SCAN", "starting_structure": "a calculated one from the Alexandria database"}, "ground_state": {"method": "r²SCAN", "program": "dft", "energy_above_hull_meV_per_atom": 61, "magnetic_order": "none"}, "notes_on_the_results": {"notes": ["The plasma frequency is 4.69 eV in the ab plane and 2.90 along c, with a root mean square of 4.18. On their own k-mesh, these sums have 0.37 states per eV and atom at the Fermi level.", "The resistivity times λ is 15.2 × 10⁻¹⁶ Ω m² in the ab plane and 33.9 along c, with a harmonic mean of 18.6."]}, "run_times": {"this_property": ["r²SCAN single point with band energies, 4 runs (4 atoms, 675 k-points): from 30 s (bands at 94 k-points) to 55 s (bands at 320 k-points) on 4 vCPUs (Intel Xeon), summing to 3.0 min.", "r²SCAN single point with band energies (4 atoms, 675 k-points, bands at 627 k-points): 12 s on 16 vCPUs (Intel Xeon).", "BoltzTraP2, band interpolation and Boltzmann transport, 3 runs (4 atoms, 3 bands): from 8 s (627 irreducible k-points) to 11 s (264 irreducible k-points) on 4 vCPUs (Intel Xeon), summing to 29 s.", "Together these used 17 vCPU-minutes."]}}